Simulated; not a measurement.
{"formula": "LaGa2Al3", "space_group": "C2/m", "property": "optical response and colour of a metal", "method": {"name": "r²SCAN", "program": "dft", "known_error": "In our tests on 21 metals, its reflectance near 633 nm missed the measured one by 4 percentage points in the median, but by 19 to 28 in copper, TiN and AuAl₂, and in an earlier test by 38 in VN."}, "notes": ["The spectrum is that of independent particles, without local fields or spin–orbit coupling. The free electrons' damping isn't calculated, but taken as 0.1 eV. The transitions between bands are smeared by 0.1 eV, and their lifetimes, which would smooth peaks and dips, are left out.", "A reflectance is a flat surface's at normal incidence, and the colour is that of its mirror reflection in daylight. They and ε are means over polarisations. The film is free-standing and has that mean ε, and the sunlight is AM1.5G. The sphere is far smaller than the wavelength, and a value for a range is a mean over photon energy.", "r²SCAN misplaces the f levels of La, so the transitions from or to them are unreliable.", "The lowest plasmon is taken as the first energy at which ε₁ rises through zero with an ε₂ under 2, or under 5 if that zero is sharp. The strongest peak of energy loss can lie far higher. Over 8 eV ε₁ often grazes zero, so the plasmon can be many eV wide, and another zero could have counted. Its energy hasn't been tested against measurement."], "values": {"unscreened_plasma_energy_of_free_electrons_eV": 4.69, "least_unscreened_plasma_energy_over_polarisations_eV": 2.62, "polarisation_of_plasmon_and_onset": "in the direction in which the crystal conducts best", "lowest_plasmon_eV": 13.77, "interband_onset_eV": null, "reflectance_percent": {"450 nm": 65, "550 nm": 65, "633 nm": 67, "650 nm": 67}, "permittivity_at_633_nm": {"ε1": -9.7, "ε2": 29}, "interband_ε2": {"0.5 eV": 82, "0.75 eV": 70, "1 eV": 53, "1.25 eV": 46, "1.5 eV": 38, "2 eV": 28, "3 eV": 19, "5 eV": 6.7}, "plasmonic_quality_−ε1/ε2_at_633_nm": 0.34, "colour_CIELAB": {"L*": 85, "a*": 1, "b*": 0, "C*": 1}, "sunlight_absorbed_by_an_opaque_piece_percent": 31, "daylight_through_a_10_nm_film_percent": 15, "width_of_hyperbolic_range_eV": 0.0, "absorption_of_a_small_sphere_in_water_um2_per_um3": {"400 to 700 nm": 10, "700 to 1350 nm": 3.1}, "mean_interband_ε2_from_800_to_2500_nm": 57}, "structure": {"cell": {"a": 16, "b": 4.281, "c": 8.068, "beta": 119.4}, "sites": [["La", "4i", 0.152, 0, 0.0666], ["Ga", "4i", 0.1903, 0, 0.6973], ["Ga", "4i", 0.4789, 0, 0.8336], ["Al", "4i", 0.0383, 0, 0.3684], ["Al", "4i", 0.3095, 0, 0.5433], ["Al", "4i", 0.4133, 0, 0.3282]], "relaxed_in": "r²SCAN", "starting_structure": "a calculated one from the Alexandria database"}, "ground_state": {"method": "r²SCAN", "program": "dft", "energy_above_hull_meV_per_atom": 78, "magnetic_order": "none"}, "notes_on_the_results": {"notes": ["The free electrons' plasma energy is 4.69 eV (5.5 along b, 5.4 at 19° from a and 2.6 at 49° from c). The plasmon is given for light polarised in the direction in which the crystal conducts best. With the transitions between bands, the lowest plasmon lies at 13.77 eV, where that polarisation's ε₁ rises through zero and ε₂, with the free electrons' part, is 0.13.", "For light polarised in the direction in which the crystal conducts best, the ε₂ of the transitions between bands is already over 1 at 0.3 eV, the lowest energy that is looked at, so no onset is given. A clear window, in which it stays under 1 just above the plasmon, is looked for only where the plasmon lies under 5 eV.", "At 633 nm, by axis, ε is −21 + 27i at 25° from a, −11 + 27i along b and 3.7 + 32i at 55° from c. Depending on the polarisation, the reflectance runs from 59 to 75%, a contrast of 16 points.", "The absorption of a small sphere of it in water has no strong, clear peak between 0.5 and 5 eV, but rises to 56 μm² per μm³ by 5 eV. The sphere's plasmon needs ε₁ near −3.5 and a small ε₂.", "From 0.35 eV to 2.82 eV, ε₁ is negative for one polarisation and positive for another. But to count as hyperbolic it has to be larger in size than ε₂ in both, and no such range is 0.05 eV wide. Within that stretch it comes nearest at 0.71 eV, where ε is −65 + 81i along b and 25 + 53i at 40° from c."]}, "run_times": {"this_property": ["r²SCAN single point with independent-particle optics (12 atoms, 240 k-points, 60-point k-mesh for the optics, 142 bands, k·p interpolation between the k-points): 42 s on 16 vCPUs (AMD EPYC)."]}}